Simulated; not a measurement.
{"formula": "InSbS3", "space_group": "Pnma", "property": "core-level binding energy in X-ray photoemission", "of": {"line": "Sb 3d5/2"}, "method": {"name": "HSE06 without the valence electrons' spin–orbit coupling, with a core electron taken out of one atom in a supercell of 60 atoms, and the valence electrons relaxed (ΔSCF)", "program": "dft", "known_error": "In our tests without moments, this calculation in HSE06 put 15 measured lines of elements past Ti too low by 0.4 to 2.8 eV, so only differences between one element's crystals should be set against measurements."}, "notes": ["The hole leaves the supercell charged. The DFT code adds 0.21 eV for its periodic images, with the electrons' permittivity of 7.5 to 9.2 that it gives in r²SCAN.", "Counted from the valence band's top, an energy tells as much of that top as of the atom's charge, and a spectrum that is counted from the Fermi level would lie higher.", "The energies are the calculation's own, with no measured line to set their scale. In the supercell, the DFT code's search for a lower state of the electrons was off. Satellites, vibrations and surfaces are left out.", "The remaining notes are on the crystal's structure and ground state.", "The gap in r²SCAN+rVV10 is typically 20 to 30% too narrow, by our tests."], "caution": "The crystal's structure or ground state is in some doubt; see the notes after the results.", "values": {"binding_energy_from_the_valence_band_top_eV": 525.71, "counted_from": "the valence band's top"}, "structure": {"cell": {"a": 9.325, "b": 3.824, "c": 13.277}, "sites": [["In", "4c", 0.1526, 0.25, 0.0438], ["Sb", "4c", 0.0268, 0.25, 0.6505], ["S", "4c", 0.001, 0.25, 0.8833], ["S", "4c", 0.1587, 0.25, 0.484], ["S", "4c", 0.3094, 0.25, 0.2082]], "relaxed_in": "r²SCAN+rVV10", "starting_structure": "a calculated one from the Materials Project"}, "ground_state": {"method": "r²SCAN+rVV10", "program": "dft", "energy_above_hull_meV_per_atom": 0, "magnetic_order": "none"}, "notes_on_the_results": {"notes": ["The same calculation in plain r²SCAN gives 528.46 eV. Part of that difference is the core's own, and alike in all of the element's crystals.", "The remaining notes are on the crystal's structure and ground state.", "Learned potentials relaxed some other structures of this formula and put them higher, and DFT didn't calculate them, so one may still be lower."]}, "run_times": {"this_property": ["HSE06 single point (20 atoms, 24 k-points): 22 s on 16 vCPUs (AMD EPYC).", "r²SCAN DFPT permittivity and Born charges with their ground state (20 atoms, 48 k-points, further k-points of its own for the field's response): 34 s on 16 vCPUs (AMD EPYC).", "pydefect, image-charge correction: 2 s on 4 vCPUs (Intel Xeon).", "HSE06 ΔSCF core-level binding energy from a ground state and a spin-polarised core-hole run (60 atoms, 8 k-points): 34 min on 32 vCPUs (Intel Xeon).", "r²SCAN+rVV10 single point (20 atoms, 24 k-points): 11 s on 4 vCPUs (AMD EPYC).", "r²SCAN single point (20 atoms, 24 k-points): 15 s on 4 vCPUs (AMD EPYC).", "r²SCAN ΔSCF core-level binding energy from a ground state and a spin-polarised core-hole run (60 atoms, 8 k-points): 88 s on 16 vCPUs (AMD EPYC).", "Together these used 19 vCPU-hours."]}}